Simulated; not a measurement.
{"formula": "ScTaVO6", "space_group": "P4_2nm", "property": "orbital make-up of the electronic states", "method": {"name": "r²SCAN+U (U = 1 eV on V), with Löwdin's projections of the states", "program": "our DFT code", "known_error": "In our tests on eleven compounds of Cr to Ni, VASP's U, which acts on other orbitals than our DFT code's, gave the d states 1 to 9 points more of the valence edge, in one made the lowest empty state another band's, and moved the d states' centre up by up to 0.4 eV and the anion's p down by up to 0.6 in the five where those were compared, while another choice of orbitals often changes a share by 10 to 60% of itself."}, "notes": ["Our DFT code projects the states on free atoms' orbitals, made orthogonal by Löwdin's method, and our own script averages over energy, so counts and shares are approximate.", "A shell's centre is the mean energy of the middle 80% of its filled states, over all its element's atoms, and its marks are the means around their 10% and 90% points. Its count includes its share of the bonds, so a formally empty shell has one too.", "What a shell has below the lowest energy that is counted, as in the 2s bands of N, O and F, is left out, so its count can be short.", "Energies are from the valence-band top, and states are counted down to −12 eV. A shell may have gaps between its marks, so its centre is a mean and needn't be a level. Weight in a distant band can pull a mark far out, and the centre too.", "The U lowers the filled states of the shell that it acts on and raises the empty ones, so these figures depend on its size.", "The shares of the highest filled and the lowest empty state are means over any states that are degenerate with them. Those within 0.3 eV can differ, since a flatter band nearby can outweigh that state.", "The rest of the states lies in shells that aren't named, such as most elements' outer s, or in no orbital, as between the atoms. Most metals' empty p shells aren't projected on, so their neighbours' counts and shares take in part of that weight.", "The d shell of Sc is wide enough to take in part of the neighbours' states, so its weight in the filled states can be too high.", "These states are calculated without spin–orbit coupling, which would split Ta 5d.", "The remaining notes are on the crystal's structure and ground state.", "r²SCAN+U can choose the wrong magnetic order, or give one to a crystal that really has none.", "A U can give moments to a compound with one d electron that really has none, as it does the metal SrVO₃, and VO₂, whose ions really pair."], "caution": "The crystal's structure or ground state is in some doubt; see the notes after the results.", "structure": {"cell": {"a": 4.66, "c": 9.236}, "sites": [["Sc", "2a", 0, 0, 0], ["Ta", "2a", 0, 0, 0.3382], ["V", "2a", 0, 0, 0.6698], ["O", "4c", 0.1871, 0.1871, 0.5052], ["O", "4c", 0.201, 0.201, 0.8274], ["O", "4c", 0.2107, 0.2107, 0.1803]], "relaxed_in": "r²SCAN+U (U = 1 eV on V)", "starting_structure": "a calculated one from the Alexandria database"}, "values": {"filled_shells": {"Sc 3d": {"electrons_per_atom": 1.1, "centre_eV": -3.86, "lower_mark_eV": -5.6, "upper_mark_eV": -1.9}, "Ta 5d": {"electrons_per_atom": 2.3, "centre_eV": -4.8, "lower_mark_eV": -5.9, "upper_mark_eV": -2.7}, "V 3d": {"electrons_per_atom": 2.9, "centre_eV": -3.33, "lower_mark_eV": -5.7, "upper_mark_eV": -0.1}, "O 2p": {"electrons_per_atom": 4.9, "centre_eV": -3.4, "lower_mark_eV": -5.6, "upper_mark_eV": -1.5}}, "shares_within_0.3_eV_of_the_valence_band_top_percent": {"V 3d": 69, "O 2p": 25, "Ta 5d": 2, "Sc 3d": 1, "the rest": 2}, "shares_within_0.3_eV_of_the_conduction_band_bottom_percent": {"V 3d": 75, "O 2p": 14, "Ta 5d": 7, "Sc 3d": 2, "the rest": 2}, "shares_of_the_highest_filled_state_percent": {"V 3d": 65, "O 2p": 31, "Ta 5d": 1, "the rest": 2}, "shares_of_the_lowest_empty_state_percent": {"V 3d": 74, "Ta 5d": 13, "O 2p": 10, "Sc 3d": 3, "the rest": 1}, "other_spins_edge_below_the_valence_band_top_eV": 0.65, "other_spins_edge_above_the_conduction_band_bottom_eV": 0.69, "top_and_bottom_have_opposite_spins": false}, "ground_state": {"method": "r²SCAN+U", "program": "our DFT code", "energy_above_hull_meV_per_atom": 50, "magnetic_order": "ferromagnetic"}, "notes_on_the_results": {"notes": ["The remaining notes are on the crystal's structure and ground state.", "The electrons with a U may settle in several states, and this is the lowest that a search found in this cell."]}, "run_times": {"this_property": ["Our DFT code, r²SCAN+U single point with density of states (18 atoms, 108 k-points, 864-point k-mesh for the density of states, spin-polarised): 62 s on 16 vCPUs (AMD EPYC)."]}}